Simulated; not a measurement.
{"material": "amorphous SiO₂/largely crystalline HfO₂ with an oxide layer of 75% Tb and 25% Pr", "family": "dipole layers between amorphous silica and largely crystalline hafnia", "design": {"dopant": "Pr", "codopant": "Tb", "share": 75}, "added_cations_1e14_per_cm2": {"Pr": 1.81, "Tb": 5.44}, "method": "Learned potentials made this structure. NEP89 quenched the two films, and PET-MAD relaxed them, and then, with every mass set to 25 u, melted the middle of the stack at 5000 K, held it at 3200 K for 4.5 ps, cooled it to 1400 K in 9 ps and then to 100 K, and relaxed it. r²SCAN in our DFT code at 500 eV (PAW, Γ point, dipole correction) then relaxed it for up to 12 steps, towards 0.12 eV/Å. Atoms tagged 0 stayed where the potentials put them, and those tagged 2 moved as one body. The undoped stacks' and crystalline oxides' values were calculated beforehand in our DFT code, with the same PAW files. A threshold shift is the vacuum step of a blank, which is the same stack with a layer of HfO₂, less this stack's. The learned potential is poor for open 4f shells, so it melted La in place of Pr, and only the DFT relaxation tells the two apart. There Pr is trivalent, with its 4f electrons held in the core, so their levels are left out of the gap. The learned potential is poor for open 4f shells, so it melted Y in place of Tb, and only the DFT relaxation tells the two apart. There Tb is trivalent, with its 4f electrons held in the core, so their levels are left out of the gap.", "check_against_measurements": "This method missed its check: for six elements, differences between mean shifts were 0.32 V off, where 0.25 was allowed and predicting no change gives 0.44. That supports a large change's direction, and not its size. The other quantities are unchecked. No measured shift was compared for Pr. No measured shift was compared for Tb.", "limits": "There is no silicon channel, gate metal or fixed charge, and the layer was put at the interface by hand. The potentials have no explicit long-range electrostatics. PET-MAD's energies favour large dipoles more than r²SCAN's do, so it probably exaggerates differences between layers. The slab's free faces can set its gap. The melt's height is fixed by an assumed volume for each oxide, which the added thickness mostly repeats.", "note": "This is one small glass. Its step scatters from glass to glass by 0.6 to 1.2 V, depending on the layer, so only the mean of many is a prediction. A state's shares are as our DFT code divides it among the atoms, and another division would give other shares.", "caution": "Some of these results are doubtful; see the notes after them.", "zero_of_the_shifts": "The blank only adds HfO₂ to HfO₂, which should shift nothing, yet its vacuum step lies 0.26 ± 0.05 V from that of the stack with no layer, for an unknown cause. So the zero of these shifts is unsure by about that much, and those from the blank were mostly more negative than the measured ones.", "threshold_shift_of_all_cells_V": {"mean": -0.464, "standard_error": 0.074, "cells": 128, "mean_from_the_stack_with_no_layer": -0.199}, "r2SCAN": {"vacuum_step_hafnia_less_silica_eV": -1.051, "slab_gap_eV": 4.123, "highest_filled_state_shares": {"O": 0.95, "Si": 0.02, "Hf": 0.0, "Tb": 0.03, "Pr": 0.0}, "lowest_empty_state_shares": {"O": 0.39, "Si": 0.0, "Hf": 0.6, "Tb": 0.0, "Pr": 0.0}, "threshold_shift_V": -0.845, "largest_force_left_eV_per_angstrom": 0.083, "dopants": {"Pr": {"effective_coordination_number": 5.51, "oxygen_bond_angstrom": 2.423, "share_of_its_oxygens_on_Si": 0.75, "share_of_its_oxygens_on_Hf": 0.25}, "Tb": {"effective_coordination_number": 5.54, "oxygen_bond_angstrom": 2.29, "share_of_its_oxygens_on_Si": 0.57, "share_of_its_oxygens_on_Hf": 0.5}}, "Si_O_Si_bridges": 41, "oxygens_on_one_Si": 15, "O_O_bonds": 0}, "structure_from_the_learned_potentials": {"cell_angstrom": [10.5, 10.5, 29.0], "elements": "O O O O Si Si O Si Si Si Si O O Si O O O O Si O O O Si O O O Si Si O Si Si Si Si O O O O Si O O O Si O Si O O O O Si O O O O O O Si Si O Si O O O O O Si O O O O Si O O Hf O O O O O O O O O O O O O O Hf O Hf O Hf O O Hf O O O O O Hf Hf O Hf O O O O O Hf O Hf Hf Hf O Hf O Hf O Hf O O O O O O Hf Hf Hf O Hf O O O Hf Hf Hf O O O O Hf Hf O O O O Tb O Tb O O Tb Tb Pr O Tb Pr O Tb O O O O", "tags": "11100110101111110100100100100100010101110111101110000011010011101010010111211112112221122211221212112121222222211222121212121112221211212112111211111111111111111111", "positions_angstrom": [[3.726, 5.316, 11.864], [0.656, 8.663, 16.902], [2.43, 6.94, 13.248], [1.158, 9.436, 7.17], [10.282, 9.322, 7.977], [9.12, 7.244, 10.827], [4.04, 2.25, 12.547], [3.871, 9.848, 6.485], [2.161, 5.395, 12.67], [7.702, 5.45, 6.436], [4.356, 0.023, 9.302], [5.372, 7.125, 10.985], [9.748, 8.599, 11.529], [0.153, 0.608, 13.439], [5.334, 10.374, 12.888], [1.458, 5.029, 11.173], [6.388, 6.367, 6.237], [1.736, 8.98, 11.81], [8.786, 3.986, 8.829], [4.925, 8.612, 6.315], [10.337, 4.224, 9.151], [4.45, 1.598, 8.806], [5.206, 7.167, 6.998], [0.594, 5.427, 13.468], [5.641, 7.363, 8.563], [8.546, 9.056, 5.397], [4.881, 5.501, 10.804], [4.771, 2.083, 7.293], [7.656, 3.997, 5.702], [0.939, 5.266, 9.691], [1.164, 9.407, 5.559], [3.706, 4.853, 7.893], [9.131, 0.048, 5.8], [4.677, 4.964, 9.256], [3.899, 6.18, 6.957], [8.009, 3.44, 10.109], [9.299, 10.493, 7.429], [7.009, 3.255, 11.341], [10.035, 2.108, 13.874], [6.155, 4.646, 11.398], [9.624, 7.906, 7.516], [0.473, 9.638, 11.088], [0.598, 6.02, 16.62], [8.474, 2.656, 14.114], [5.706, 9.604, 9.676], [0.422, 7.996, 5.15], [5.244, 4.253, 14.091], [7.789, 7.811, 10.032], [6.188, 8.04, 9.87], [3.931, 3.467, 7.061], [6.352, 2.299, 7.161], [4.395, 0.877, 6.25], [0.125, 0.099, 5.093], [2.744, 9.601, 5.3], [7.855, 3.301, 12.72], [3.997, 3.254, 13.794], [9.46, 7.758, 5.88], [0.148, 0.575, 11.778], [7.792, 2.586, 6.507], [8.871, 6.288, 5.66], [10.355, 6.594, 9.921], [6.183, 1.861, 11.228], [9.704, 9.888, 13.93], [8.246, 1.367, 5.517], [4.904, 1.061, 11.891], [8.867, 2.793, 7.718], [3.862, 0.31, 10.827], [2.251, 5.004, 8.592], [7.91, 5.144, 8.042], [10.154, 7.405, 16.622], [3.472, 9.816, 8.072], [0.234, 9.639, 9.486], [1.71, 2.475, 18.526], [3.29, 7.918, 18.189], [1.38, 9.407, 23.904], [5.761, 0.826, 18.152], [5.881, 3.935, 18.076], [8.459, 3.906, 18.237], [0.847, 4.447, 18.791], [6.623, 5.909, 23.907], [8.981, 7.397, 17.842], [5.931, 7.728, 18.165], [1.695, 7.657, 22.087], [9.438, 9.412, 23.855], [9.434, 5.916, 23.862], [0.949, 7.256, 19.128], [3.067, 0.6, 18.122], [5.475, 0.66, 23.476], [4.225, 4.167, 21.894], [8.067, 5.913, 22.385], [3.682, 9.183, 15.368], [4.553, 7.657, 19.769], [4.225, 0.66, 21.889], [6.95, 4.162, 22.091], [4.952, 7.752, 16.167], [6.949, 0.661, 22.091], [3.143, 5.913, 20.095], [4.181, 5.919, 23.852], [5.678, 5.865, 19.874], [6.282, 5.961, 16.146], [5.479, 4.161, 23.479], [4.366, 0.697, 19.736], [6.949, 7.661, 22.094], [4.521, 4.184, 19.787], [1.698, 0.66, 22.087], [9.477, 0.661, 21.901], [9.437, 2.411, 23.856], [6.624, 9.411, 23.907], [1.695, 4.163, 22.082], [2.813, 9.409, 22.371], [4.182, 9.412, 23.844], [9.702, 0.629, 19.721], [1.699, 9.322, 18.623], [0.232, 0.659, 23.482], [9.476, 4.163, 21.902], [5.474, 7.66, 23.48], [1.633, 0.452, 14.046], [0.233, 4.16, 23.483], [8.664, 5.917, 20.168], [0.23, 7.658, 23.485], [1.477, 2.622, 16.516], [1.379, 5.906, 23.905], [5.553, 9.498, 19.907], [1.38, 2.413, 23.898], [6.542, 9.269, 16.351], [3.055, 2.402, 20.183], [7.067, 2.368, 18.679], [2.815, 5.911, 22.374], [8.065, 9.411, 22.383], [4.182, 2.412, 23.843], [9.674, 4.052, 19.797], [6.623, 2.411, 23.903], [3.041, 9.46, 20.259], [0.281, 2.346, 20.015], [8.067, 2.411, 22.382], [9.66, 7.727, 19.82], [2.814, 2.412, 22.369], [5.607, 2.417, 20.11], [8.259, 9.285, 20.024], [9.477, 7.658, 21.901], [0.288, 9.442, 20.095], [2.191, 5.978, 18.094], [6.88, 9.645, 18.327], [4.224, 7.659, 21.891], [3.275, 4.084, 18.139], [3.557, 6.158, 16.455], [5.603, 7.711, 14.193], [0.173, 7.593, 13.422], [8.292, 0.711, 18.235], [3.676, 8.731, 13.191], [3.974, 2.42, 15.201], [2.577, 4.099, 13.737], [4.688, 4.341, 16.314], [0.473, 4.143, 15.191], [7.117, 5.727, 13.905], [9.352, 7.385, 15.202], [7.207, 5.834, 18.184], [7.318, 9.771, 14.31], [8.721, 3.998, 14.998], [2.747, 0.752, 15.833], [8.306, 2.372, 20.292], [8.716, 6.486, 12.191], [0.646, 0.623, 18.285], [7.532, 1.5, 14.651]]}, "structure_after_r2SCAN": {"cell_angstrom": [10.5, 10.5, 29.0], "elements": "O O O O Si Si O Si Si Si Si O O Si O O O O Si O O O Si O O O Si Si O Si Si Si Si O O O O Si O O O Si O Si O O O O Si O O O O O O Si Si O Si O O O O O Si O O O O Si O O Hf O O O O O O O O O O O O O O Hf O Hf O Hf O O Hf O O O O O Hf Hf O Hf O O O O O Hf O Hf Hf Hf O Hf O Hf O Hf O O O O O O Hf Hf Hf O Hf O O O Hf Hf Hf O O O O Hf Hf O O O O Tb O Tb O O Tb Tb Pr O Tb Pr O Tb O O O O", "tags": "11100110101111110100100100100100010101110111101110000011010011101010010111211112112221122211221212112121222222211222121212121112221211212112111211111111111111111111", "positions_angstrom": [[3.712, 5.274, 11.792], [0.559, 8.575, 16.758], [2.43, 6.88, 13.178], [1.158, 9.436, 7.17], [10.282, 9.322, 7.977], [9.123, 7.222, 10.794], [3.997, 2.194, 12.428], [3.871, 9.848, 6.485], [2.15, 5.336, 12.626], [7.702, 5.45, 6.436], [4.373, 0.015, 9.276], [5.33, 7.152, 10.967], [9.72, 8.583, 11.496], [0.075, 0.606, 13.396], [5.407, 10.358, 12.81], [1.439, 4.979, 11.143], [6.388, 6.367, 6.237], [1.697, 8.964, 11.802], [8.786, 3.986, 8.829], [4.925, 8.612, 6.315], [10.334, 4.234, 9.121], [4.45, 1.598, 8.806], [5.206, 7.167, 6.998], [0.593, 5.376, 13.424], [5.641, 7.363, 8.563], [8.546, 9.056, 5.397], [4.882, 5.506, 10.772], [4.771, 2.083, 7.293], [7.656, 3.997, 5.702], [0.94, 5.263, 9.668], [1.164, 9.407, 5.559], [3.706, 4.853, 7.893], [9.131, 0.048, 5.8], [4.697, 4.966, 9.226], [3.899, 6.18, 6.957], [8.025, 3.424, 10.104], [9.299, 10.493, 7.429], [6.984, 3.252, 11.298], [9.94, 2.091, 13.835], [6.175, 4.672, 11.347], [9.624, 7.906, 7.516], [0.441, 9.631, 11.077], [0.493, 5.945, 16.498], [8.383, 2.622, 14.096], [5.746, 9.62, 9.627], [0.422, 7.996, 5.15], [5.231, 4.193, 13.954], [7.781, 7.788, 10.016], [6.191, 8.05, 9.856], [3.931, 3.467, 7.061], [6.352, 2.299, 7.161], [4.395, 0.877, 6.25], [0.125, 0.099, 5.093], [2.744, 9.601, 5.3], [7.784, 3.265, 12.696], [3.992, 3.19, 13.677], [9.46, 7.758, 5.88], [0.082, 0.57, 11.738], [7.792, 2.586, 6.507], [8.871, 6.288, 5.66], [10.381, 6.607, 9.893], [6.156, 1.865, 11.135], [9.633, 9.88, 13.874], [8.246, 1.367, 5.517], [4.918, 1.026, 11.824], [8.867, 2.793, 7.718], [3.867, 0.227, 10.802], [2.251, 5.004, 8.592], [7.91, 5.144, 8.042], [10.046, 7.323, 16.498], [3.472, 9.816, 8.072], [0.234, 9.63, 9.477], [1.627, 2.369, 18.398], [3.174, 7.826, 18.058], [1.285, 9.284, 23.762], [5.665, 0.699, 18.021], [5.8, 3.834, 17.96], [8.38, 3.77, 18.094], [0.751, 4.338, 18.639], [6.528, 5.786, 23.765], [8.882, 7.316, 17.713], [5.813, 7.625, 18.04], [1.6, 7.534, 21.945], [9.343, 9.289, 23.712], [9.339, 5.793, 23.719], [0.851, 7.155, 18.991], [2.976, 0.476, 18.002], [5.38, 0.536, 23.333], [4.13, 4.043, 21.752], [7.972, 5.789, 22.243], [3.667, 9.075, 15.178], [4.436, 7.555, 19.631], [4.13, 0.536, 21.747], [6.856, 4.038, 21.949], [4.935, 7.655, 16.017], [6.855, 0.537, 21.949], [3.038, 5.805, 19.954], [4.086, 5.796, 23.71], [5.575, 5.759, 19.753], [6.204, 5.883, 16.029], [5.384, 4.037, 23.336], [4.28, 0.578, 19.605], [6.854, 7.538, 21.951], [4.434, 4.071, 19.653], [1.603, 0.536, 21.945], [9.382, 0.537, 21.759], [9.342, 2.287, 23.714], [6.529, 9.288, 23.765], [1.6, 4.04, 21.939], [2.718, 9.285, 22.229], [4.087, 9.288, 23.702], [9.612, 0.53, 19.582], [1.598, 9.228, 18.482], [0.137, 0.536, 23.34], [9.381, 4.04, 21.76], [5.38, 7.537, 23.337], [1.552, 0.488, 13.985], [0.138, 4.036, 23.34], [8.579, 5.797, 20.025], [0.135, 7.534, 23.343], [1.475, 2.524, 16.394], [1.284, 5.782, 23.763], [5.461, 9.381, 19.792], [1.285, 2.289, 23.756], [6.486, 9.157, 16.248], [2.967, 2.288, 20.044], [6.974, 2.248, 18.54], [2.72, 5.787, 22.232], [7.97, 9.288, 22.241], [4.087, 2.288, 23.701], [9.583, 3.938, 19.649], [6.529, 2.287, 23.76], [2.944, 9.342, 20.122], [0.191, 2.242, 19.882], [7.972, 2.287, 22.239], [9.571, 7.62, 19.691], [2.719, 2.289, 22.227], [5.52, 2.3, 19.975], [8.164, 9.165, 19.904], [9.382, 7.534, 21.759], [0.188, 9.337, 19.947], [2.1, 5.881, 17.96], [6.794, 9.523, 18.226], [4.129, 7.536, 21.749], [3.192, 3.986, 18.013], [3.481, 6.081, 16.337], [5.646, 7.639, 14.052], [0.186, 7.553, 13.366], [8.198, 0.587, 18.109], [3.746, 8.617, 13.019], [3.995, 2.321, 15.061], [2.576, 4.035, 13.664], [4.605, 4.256, 16.189], [0.417, 4.049, 15.116], [7.127, 5.647, 13.827], [9.248, 7.316, 15.074], [7.113, 5.725, 18.078], [7.299, 9.736, 14.237], [8.638, 3.981, 14.949], [2.763, 0.661, 15.708], [8.211, 2.257, 20.15], [8.738, 6.439, 12.142], [0.544, 0.534, 18.146], [7.449, 1.474, 14.65]]}, "notes_on_the_results": {"known_limit": "Where our DFT code holds a lanthanide's 4f shell in the core, it uses pslibrary's PAW files with an added f projector. That projector was set by agreement with VASP, so a repeat in VASP isn't wholly independent. "}, "run_times": ["melt and quench of 2 cells with the learned potential PET-MAD, 64 runs (164 atoms): 2,642 to 5,636 s each on 4 vCPUs (AMD EPYC, Intel Xeon).", "r²SCAN relaxation in our DFT code, 128 runs (164 atoms): 145 to 1,518 s each on 16 vCPUs (AMD EPYC, Intel Xeon).", "HSE06 single point in our DFT code, 4 runs (164 atoms): 459 to 726 s each on 16 vCPUs (AMD EPYC)."]}